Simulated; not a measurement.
{"formula": "SrCuScSe3", "space_group": "Cmcm", "property": "spin–orbit splittings at the band edges", "method": {"name": "r²SCAN with spin–orbit coupling", "program": "dft", "known_error": "In our tests on 11 semiconductors with no atom heavier than tellurium, r²SCAN's split-off energies were typically 5% under the measured ones (in Carrier and Wei, arXiv:cond-mat/0403409), while its gaps are usually too narrow, and its spin splittings have had only one test against measurement (Sakano et al., arXiv:1205.3005)."}, "notes": ["The bands, and so the gap, were made self-consistent with spin–orbit coupling, with no atom moved.", "The crystal has an inversion, which with time reversal keeps every level twofold, so no band's spins are split.", "Coordinates of k are in the reciprocal axes of the conventional cell.", "The remaining notes are on the crystal's structure and ground state.", "r²SCAN puts Cu's and Ag's filled d levels too high, so such a compound's gap is typically 0.6 to 1.1 eV too narrow, and can close."], "caution": "Some of these results are doubtful; see the notes after them.", "values": {"r²SCAN_gap_without_the_coupling_eV": 0.94, "r²SCAN_gap_with_the_coupling_eV": 0.89, "valence_top_at": "Γ", "conduction_bottom_at": "zone-boundary point k = (0, 1, 0)", "valence_spin_splitting_meV": 0, "valence_spin_splitting_coefficient_α_eV_Å": 0, "conduction_spin_splitting_meV": 0, "conduction_spin_splitting_coefficient_α_eV_Å": 0}, "structure": {"cell": {"a": 3.987, "b": 13.438, "c": 10.186}, "sites": [["Sr", "4c", 0, 0.2484, 0.25], ["Cu", "4c", 0, 0.5296, 0.25], ["Sc", "4a", 0, 0, 0], ["Se", "4c", 0, 0.9249, 0.25], ["Se", "8f", 0, 0.366, 0.5573]], "relaxed_in": "r²SCAN", "starting_structure": "a calculated one, made by putting other elements into a structure from the Materials Project or the Crystallography Open Database and relaxing it with the learned potential PET-OMat"}, "ground_state": {"method": "r²SCAN", "program": "dft", "energy_above_hull_meV_per_atom": 0, "magnetic_order": "none"}, "notes_on_the_results": {"notes": ["Without the coupling, the valence edge at Γ has three levels within 301 meV. With it, the second pair of levels there lies 135 meV lower than the first, and the third 396 meV lower. The closest fit to one threefold level has a split-off energy of 224 meV. That doesn't count as a value, since levels so far apart may be unrelated, and fit by chance.", "Without the coupling, the conduction edge isn't a threefold level that lies clear of the other bands, so it gets no split-off energy."]}, "run_times": {"this_property": ["r²SCAN+SOC single point with band energies (12 atoms, 81 k-points, with a search for the band edges over many further k-points): 23 s on 16 vCPUs (AMD EPYC)."]}}